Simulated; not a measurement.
{"formula": "K3HTe", "space_group": "Pm-3m", "property": "band gap", "method": {"name": "HSE06, without phonons or spin–orbit coupling, but for the values that name the coupling", "program": "dft", "known_error": "In our tests on 150 semiconductors to which it gave 1 to 4 eV, HSE06 missed the measured gap by 0.3 eV on average, and was up to about 1 eV too narrow in ionic ones."}, "notes": ["The change that spin–orbit coupling makes to the gap is from HSE06 made self-consistent with it.", "In our tests on 16 gaps under 4 eV, HSE06 with the coupling was 0.2 eV narrower than measured on average, and it can be 1 eV narrower in an ionic crystal."], "values": {"band_gap_eV": 3.9, "gap_type": "indirect", "valence_top_at": "Γ", "conduction_bottom_at": "R", "least_direct_gap_eV": 4.11, "least_direct_gap_at": "Γ", "band_gap_with_spin_orbit_eV": 3.66, "least_direct_gap_with_spin_orbit_eV": 3.87}, "structure": {"cell": {"a": 5.291}, "sites": [["K", "3c", 0, 0.5, 0.5], ["H", "1b", 0.5, 0.5, 0.5], ["Te", "1a", 0, 0, 0]], "relaxed_in": "r²SCAN+rVV10", "starting_structure": "a calculated one from the Alexandria database"}, "ground_state": {"method": "r²SCAN+rVV10", "program": "dft", "energy_above_hull_meV_per_atom": 0, "band_gap_eV": 3.49, "band_gap_with_spin_orbit_eV": 3.28, "magnetic_order": "none"}, "run_times": {"this_property": ["HSE06 single point (5 atoms, 32 k-points): 9 s on 16 vCPUs (AMD EPYC).", "HSE06+SOC single point (5 atoms, 32 k-points): 11 s on 16 vCPUs (AMD EPYC).", "Together these used 5.3 vCPU-minutes."]}}